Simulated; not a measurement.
{"formula": "Na2In2B2P4O16(OH)2", "space_group": "P2_1/c", "property": "electric field gradients and quadrupole couplings", "method": {"name": "r²SCAN", "program": "dft", "known_error": "In our tests on 74 crystals, 83 quadrupole couplings of various elements lay typically 10% from the measured ones, and within 25% four times in five, though small ones can be far off."}, "notes": ["The gradients are for atoms at rest. Vzz is the tensor's principal value of largest size. A coupling is the size of eQVzz/h, for the isotope's tabulated quadrupole moment Q (Stone, IAEA, INDC(NDS)-0833, 2021). A site's number counts its element's sites in the structure's order.", "Spin–orbit coupling is left out, which can move the gradients at and beside In. In our tests it moved some heavy elements' by next to nothing, and Bi's in Bi₂Se₃ by over half.", "Our tests had no ²H. Where water or a CH₃, NH₃ or NH₄ group turns, a measured coupling is an average, and can be far smaller.", "The remaining notes are on the crystal's structure and ground state.", "The gap in r²SCAN is typically 20 to 30% too narrow, by our tests."], "caution": "Some of these results are doubtful; see the notes after them.", "values": {"sites": {"Na": {"Vzz_1e21_V_per_m2": -0.5, "asymmetry": 0.37, "isotope": "23Na", "quadrupole_coupling_size_MHz": 1.26, "highest_NQR_line_MHz": 0.646}, "In": {"Vzz_1e21_V_per_m2": 1.14, "asymmetry": 1.0, "isotope": "115In", "quadrupole_coupling_size_MHz": 21.4, "highest_NQR_line_MHz": 3.26}, "H": {"Vzz_1e21_V_per_m2": 4.07, "asymmetry": 0.12, "isotope": "2H", "quadrupole_coupling_size_MHz": 0.281, "highest_NQR_line_MHz": 0.219}, "B": {"Vzz_1e21_V_per_m2": -0.27, "asymmetry": 0.81, "isotope": "11B", "quadrupole_coupling_size_MHz": 0.264, "highest_NQR_line_MHz": 0.146}, "P1": {"Vzz_1e21_V_per_m2": 3.06, "asymmetry": 0.14}, "P2": {"Vzz_1e21_V_per_m2": -3.22, "asymmetry": 0.67}, "O1": {"Vzz_1e21_V_per_m2": 10.1, "asymmetry": 0.3, "isotope": "17O", "quadrupole_coupling_size_MHz": 6.27, "highest_NQR_line_MHz": 1.85}, "O2": {"Vzz_1e21_V_per_m2": 9.64, "asymmetry": 0.49, "isotope": "17O", "quadrupole_coupling_size_MHz": 5.97, "highest_NQR_line_MHz": 1.72}, "O3": {"Vzz_1e21_V_per_m2": 11.5, "asymmetry": 0.48, "isotope": "17O", "quadrupole_coupling_size_MHz": 7.1, "highest_NQR_line_MHz": 2.05}, "O4": {"Vzz_1e21_V_per_m2": 11.7, "asymmetry": 0.36, "isotope": "17O", "quadrupole_coupling_size_MHz": 7.27, "highest_NQR_line_MHz": 2.13}, "O5": {"Vzz_1e21_V_per_m2": 9.61, "asymmetry": 0.36, "isotope": "17O", "quadrupole_coupling_size_MHz": 5.95, "highest_NQR_line_MHz": 1.74}, "O6": {"Vzz_1e21_V_per_m2": 11.9, "asymmetry": 0.4, "isotope": "17O", "quadrupole_coupling_size_MHz": 7.34, "highest_NQR_line_MHz": 2.14}, "O7": {"Vzz_1e21_V_per_m2": -12.2, "asymmetry": 0.88, "isotope": "17O", "quadrupole_coupling_size_MHz": 7.52, "highest_NQR_line_MHz": 2.03}, "O8": {"Vzz_1e21_V_per_m2": 8.91, "asymmetry": 0.56, "isotope": "17O", "quadrupole_coupling_size_MHz": 5.51, "highest_NQR_line_MHz": 1.57}, "O9": {"Vzz_1e21_V_per_m2": 9.63, "asymmetry": 0.44, "isotope": "17O", "quadrupole_coupling_size_MHz": 5.96, "highest_NQR_line_MHz": 1.73}}}, "structure": {"cell": {"a": 5.184, "b": 16.822, "c": 8.98, "beta": 121.25}, "sites": [["Na", "4e", 0.0221, 0.1618, 0.1641], ["In", "4e", 0.4771, 0.6598, 0.7992], ["H", "4e", 0.2708, 0.0289, 0.5205], ["B", "4e", 0.3516, 0.5242, 0.2432], ["P", "4e", 0.2328, 0.6689, 0.078], ["P", "4e", 0.2609, 0.0873, 0.9326], ["O", "4e", 0.0164, 0.6357, 0.6197], ["O", "4e", 0.0588, 0.1993, 0.5795], ["O", "4e", 0.1485, 0.5861, 0.1248], ["O", "4e", 0.1777, 0.0132, 0.8116], ["O", "4e", 0.3432, 0.7199, 0.2405], ["O", "4e", 0.3621, 0.0572, 0.1199], ["O", "4e", 0.4229, 0.0318, 0.6431], ["O", "4e", 0.4852, 0.6329, 0.5665], ["O", "4e", 0.4869, 0.6587, 0.0397]], "relaxed_in": "r²SCAN", "starting_structure": "a calculated one from the Materials Project"}, "ground_state": {"method": "r²SCAN", "program": "dft", "energy_above_hull_meV_per_atom": 0, "magnetic_order": "none"}, "notes_on_the_results": {"notes": ["By Löwdin's projections, In's p orbital along the axis of Vzz holds 0.37 electrons, and the two across it 0.37 each on average. These counts move charge from anions to cations, so they compare only between sites with like neighbours, and to about 0.03 electron. In our tests an imbalance of under 0.2 electron followed the gradient poorly.", "Where the asymmetry is near 1, Vzz's sign and axis say little.", "The remaining notes are on the crystal's structure and ground state.", "Learned potentials relaxed some other structures of this formula and put them higher, and DFT didn't calculate them, so one may still be lower."]}, "run_times": {"this_property": ["r²SCAN single point with electric field gradients (60 atoms, 72 k-points): 31 s on 16 vCPUs (AMD EPYC).", "r²SCAN single point (60 atoms, 72 k-points): 46 s on 16 vCPUs (AMD EPYC).", "Together these used 21 vCPU-minutes."]}}